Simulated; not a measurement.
{"formula": "RuSi4P4", "space_group": "P1", "property": "point defect", "of": {"defect": "C on P's site", "site": ["P", "1a", 0.7677, 0.6447, 0.5643]}, "method": {"name": "r²SCAN supercell at one k-point, searched from several starting structures in PBEsol, corrected for its size, and set against HSE06's band edges", "program": "VASP 6.6.1, with our DFT code for the band edges and the permittivity, and pydefect 0.10.1 for the correction", "known_error": "Twenty-four acceptors' levels were 0.26 eV from measured ones on average, and mostly too deep; formation energies were 0.5 eV off for Schottky and Frenkel pairs, nearly all in halides, and a like calculation of neutral oxygen vacancies was 0.8 eV off."}, "notes": ["This method can miss carriers that trap themselves on low-spin Co in its oxides, so it may miss one on Ru here, and a shallow level may in truth be deep.", "Only the nearest neighbours are listed, so longer bonds may be left out.", "The remaining notes are on the crystal's structure and ground state.", "The gap in r²SCAN is typically 20 to 30% too narrow, by our tests."], "values": {"host_band_gap_eV": 2.24, "stable_charges": [0, -1], "transition_levels": [{"charges": "0/-1", "above_valence_band_eV": 0.06, "below_conduction_band_eV": 2.18, "kind": "shallow acceptor"}], "formation_energy_with_fermi_level_at_valence_band_top_eV": {"+1": 2.64, "0": 2.42, "-1": 2.48}, "formation_energy_with_fermi_level_in_mid_gap_eV": 1.35, "growth_for_these_energies": {"favours_the_defect": "most", "chemical_potentials_from_elements_at_0_K_eV": {"C": -0.39, "P": -0.39}, "in_equilibrium_with": ["solid RuSi₂ from the Materials Project", "solid SiC from the Materials Project", "solid RuP₂ from the Materials Project"]}}, "structure": {"cell": {"a": 4.952, "b": 5.652, "c": 6.181, "alpha": 85.5, "beta": 68.24, "gamma": 70.65}, "sites": [["Ru", "1a", 0, 0, 0], ["Si", "1a", 0.2375, 0.3455, 0.4333], ["Si", "1a", 0.3599, 0.5967, 0.8812], ["Si", "1a", 0.6713, 0.777, 0.2267], ["Si", "1a", 0.845, 0.974, 0.6902], ["P", "1a", 0.1609, 0.0181, 0.3199], ["P", "1a", 0.3425, 0.2297, 0.7592], ["P", "1a", 0.6209, 0.4132, 0.1237], ["P", "1a", 0.7677, 0.6447, 0.5643]], "relaxed_in": "r²SCAN", "starting_structure": "a calculated one from the Materials Project"}, "ground_state": {"method": "r²SCAN", "program": "our DFT code", "energy_above_hull_meV_per_atom": 0, "magnetic_order": "none"}, "notes_on_the_results": {"notes": ["Charges from +1 to −1 were calculated, in a supercell of 54 atoms whose images lie 9.6 Å apart. There, at one mean-value k-point, away from Γ, VASP relaxed twelve defect structures with PBEsol, and then, with r²SCAN, the best at each charge that the defect held. A relaxation stops, often at its first step in the second functional, once it is predicted to gain under 4 meV more in the first or 8 meV in the second, and that gain is counted. One that runs out of steps may have up to 50 meV left. The size correction (after Kumagai and Oba) uses a static permittivity of 15.4 to 17.8 by axis. Of three sites it is on the one that is lowest at a charge of −1, by 0.86 and 0.95 eV in PBEsol. Its other charges were started only there, and on another site its levels may differ. Of the four sites that P has, only three were calculated.", "Aligned by the mean electrostatic potential, HSE06's valence-band top lies 0.46 eV below r²SCAN's, and its conduction-band bottom 0.12 eV above r²SCAN's, whose gap is 1.66 eV with the supercell's settings. Unless it is said below, a deep level stays put while those edges move, so its depth changes by that edge's shift.", "The level (0/−1) is shallow: no deeper state of its hole was found by a search that began in PBEsol, and a hydrogen-like model with a calculated band mass of 1.1 free-electron masses binds it by roughly 0.056 eV. No positive state was found to be stable in the gap (though the crossing (+1/−1) lies only 0.08 eV inside the valence band).", "At a charge of −1, it has 4 Si at 1.94 to 2.01 Å, where P had 4 Si at 2.27 to 2.32 Å.", "At a charge of +1 it or the atoms near it can rearrange, but the best such structure that was found misses being stable by 0.22 eV where it comes nearest: it has 3 Si at 1.88 to 2.01 Å and 1 P at 2.06 Å, where P had 4 Si at 2.27 to 2.32 Å (of which 1 Si is now 3.52 Å away), and lies 1.0 Å off the site."]}, "run_times": {"this_property": ["Our DFT code, r²SCAN single point (9 atoms, 75 k-points): 9 s on 4 vCPUs (AMD EPYC).", "Our DFT code, HSE06 single point with band energies (9 atoms, 75 k-points, bands at 9 k-points): 2.1 min on 16 vCPUs (AMD EPYC).", "Our DFT code, r²SCAN single point with band energies (9 atoms, 150 k-points, bands at 4 k-points): 15 s on 4 vCPUs (AMD EPYC).", "Our DFT code, r²SCAN DFPT Γ-point phonons, permittivity and Born charges with their ground state (9 atoms, 120 k-points, further k-points of its own for the field's response): 59 s on 16 vCPUs (AMD EPYC).", "pydefect, finite-size charge corrections, 11 runs: 2 to 4 s each on 4 vCPUs (Intel Xeon), summing to 25 s.", "Its runs, timed or not, include those on the perfect crystal, and any on an element, but not those behind its hull of competing phases."]}}